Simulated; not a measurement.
{"formula": "Tl3AsSeS3", "space_group": "P6_3", "property": "relaxed structure and formation energy", "method": {"name": "r²SCAN+rVV10", "program": "our DFT code"}, "notes": ["A learned potential took the relaxation's first steps, and DFT finished it. No distortion of lower symmetry was looked for, except any that an order of spins or orbitals brings, so the crystal may be unstable against one.", "The values with spin–orbit coupling rest on a further run, with no atom moved. All the others leave it out. In our tests on six compounds, our DFT code and VASP differed by 0.01 eV per atom on average in the coupling's effect on the formation energy.", "The hull is built from a list of measured and predicted phases of these elements, in the same method. Most of those were relaxed by a learned potential and then loosely by DFT, which in a few left the potential's cell as it was.", "Without spin–orbit coupling, which lowers free atoms of Tl, Pb, Bi and Po, the cohesive energy is too high.", "Our list of phases has no other structure of this formula, so none was compared.", "The gap in r²SCAN+rVV10 is typically 20 to 30% too narrow, by our tests."], "structure": {"cell": {"a": 9.471, "c": 6.062}, "sites": [["Tl", "6c", 0.0475, 0.3211, 0], ["As", "2b", "1/3", "2/3", 0.3833], ["Se", "2b", "1/3", "2/3", -0.0017], ["S", "6c", 0.1015, 0.4635, 0.4899]], "relaxed_in": "r²SCAN+rVV10", "before_relaxation": {"source": "a calculated one, made by putting other elements into a structure from the Materials Project or the Crystallography Open Database and relaxing it with the learned potential PET-OMat", "space_group": "P6_3", "cell": {"a": 10.268, "c": 6.393}, "sites": [["Tl", "6c", 0.0408, 0.3539, 0], ["As", "2b", "1/3", "2/3", 0.3695], ["Se", "2b", "1/3", "2/3", 0.0003], ["S", "6c", 0.1223, 0.4712, 0.4744]]}}, "values": {"formation_energy_eV_per_atom": -0.325, "energy_above_hull_meV_per_atom": 40, "cohesive_energy_eV_per_atom": 3.08, "band_gap_eV": 1.51, "gap_is_direct": false, "least_direct_gap_eV": 1.66, "density_g_per_cm3": 6.09, "volume_Å3_per_atom": 29.43, "magnetic_order": "none", "formation_energy_with_spin_orbit_eV_per_atom": -0.273, "band_gap_with_spin_orbit_eV": 1.44, "least_direct_gap_with_spin_orbit_eV": 1.54, "dimensions_of_bonding": 3, "is_polar": true, "nearest_neighbours_Å": {"As–S": 2.17, "As–Se": 2.33, "Tl–S": 3.01}, "neighbours": {"Tl": "4 S at 3.01 to 3.36 Å and 1 Se at 3.03 Å [1 more S at 3.76 Å]", "As": "3 S at 2.17 Å and 1 Se at 2.33 Å [AsS₃Se tetrahedron]", "Se": "1 As at 2.33 Å and 3 Tl at 3.03 Å", "S": "1 As at 2.17 Å and 4 Tl at 3.01 to 3.36 Å"}, "shortest_distances_of_other_pairs_Å": {"Tl–As": 3.73}, "lowest_mixture_of_other_formulas": [{"formula": "Tl3AsS4", "space_group": "Pnma", "share_of_atoms": 0.75, "formation_energy_eV_per_atom": -0.375, "structure_is_from": "the Materials Project"}, {"formula": "Tl3AsSe4", "space_group": "Pnma", "share_of_atoms": 0.25, "formation_energy_eV_per_atom": -0.334, "structure_is_from": "the Materials Project"}], "energy_above_that_mixture_meV_per_atom": 40}, "notes_on_the_results": {"notes": ["Through its 1 Se and 4 S, Tl shares edges with 2 Tl and 2 As, and corners with 10 Tl (Tl–S/Se–Tl 77 to 171°) and 1 As. Through its 1 Se and 3 S, As shares edges with 6 Tl, and corners with 3 Tl.", "The formation energy is relative to hcp Tl, grey As, trigonal Se and orthorhombic S₈.", "No moments survive from a start with parallel spins.", "The band gap is indirect, from M to a point near k = (0, 0, 0.17). The least direct gap lies at Γ. Here k is in the reciprocal axes of the conventional cell."], "on_the_method": {"known_error": "On compounds with a large volume per atom in our tests, it missed measured formation enthalpies by 0.06 eV per atom and volumes by 1.7% on average. Its competing phases and elements may have used any of our builds. Put on one zero, their energies agreed within 0.13 meV per atom in nine of ten, but about one magnetic run in fifty ended in another state."}}, "run_times": {"relaxation_and_ground_state": ["The learned potential PET-MAD, first guess at the structure, which DFT may not use (16 atoms): 18 s on 4 vCPUs (AMD EPYC).", "Our DFT code, r²SCAN+rVV10 single point, 2 runs (16 atoms, 36 k-points): 17 s and 37 s (spin-polarised) on 4 vCPUs (Intel Xeon).", "Our DFT code, r²SCAN+rVV10 relaxation, 2 runs (16 atoms): 15 s (96 k-points, 2 steps) and 31 s (36 k-points, 9 steps) on 16 vCPUs (Intel Xeon).", "Our DFT code, r²SCAN+rVV10 single point with band energies, 2 runs (16 atoms, 36 k-points): 14 s (bands at 16 k-points) and 30 s (bands at 53 k-points) on 16 vCPUs (Intel Xeon).", "Our DFT code, r²SCAN+rVV10+SOC single point with band energies (16 atoms, 36 k-points, bands at 10 k-points): 49 s on 16 vCPUs (Intel Xeon).", "Together these used 42 vCPU-minutes."]}}